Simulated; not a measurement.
{"formula": "InNbO4", "space_group": "C2/m", "property": "elastic stiffness", "method": {"name": "r²SCAN, from the stresses under strains of about 1% with the atoms relaxed, at 0 K", "program": "dft", "known_error": "In our tests of r²SCAN on semiconductors and insulators without moments, the bulk modulus was typically 6% from the measured one (167 crystals), and the shear modulus 4%, mostly too high (57)."}, "notes": ["The constants are the independent ones, in Voigt's notation, with x along a and y in the plane of a and b.", "The first three moduli are a polycrystal's, as Hill's means of Reuss's and Voigt's bounds, and they give the sound speeds and the Debye temperature. The hydrostatic bulk modulus is a single crystal's, in the limit of zero pressure. The minimum conductivity is Cahill's estimate of what vibrations alone would carry in the same solid fully disordered, at high temperature, and isn't the crystal's.", "An elastically stable crystal can still have unstable vibrations.", "The remaining notes are on the crystal's structure and ground state.", "In a wide-gap oxide of Ti, V, Nb, Ta, Mo or W, the gap in r²SCAN is typically 0 to 15% below the measured edge of absorption, by our tests."], "caution": "The crystal's structure or ground state is in some doubt; see the notes after the results.", "structure": {"cell": {"a": 13.252, "b": 3.89, "c": 6.967, "beta": 107.35}, "sites": [["In", "4i", 0.1942, 0, 0.2986], ["Nb", "4i", 0.0985, 0, 0.7177], ["O", "4i", 0.0502, 0, 0.3695], ["O", "4i", 0.1312, 0, 0.9877], ["O", "4i", 0.2468, 0, 0.6472], ["O", "4i", 0.3731, 0, 0.3051]], "relaxed_in": "r²SCAN", "starting_structure": "a calculated one from the Open Quantum Materials Database"}, "values": {"bulk_modulus_GPa": 165, "shear_modulus_GPa": 46.3, "young_modulus_GPa": 127, "poisson_ratio": 0.37, "elastically_stable": true, "elastic_constants_GPa": {"C11": 234, "C12": 140, "C13": 112, "C22": 292, "C23": 90.2, "C33": 283, "C44": 26.1, "C55": 32.6, "C66": 43.0, "C15": -1.5, "C25": -0.7, "C35": 12.5, "C46": 2.5}, "density_g_per_cm3": 5.26, "hydrostatic_bulk_modulus_GPa": 165, "bulk_modulus_bounds_GPa": [165, 166], "shear_modulus_bounds_GPa": [41.2, 51.4], "universal_anisotropy_index": 1.3, "bulk_over_shear_modulus": 3.57, "young_moduli_along_x_y_z_GPa": [147, 206, 221], "linear_compressibilities_along_x_y_z_per_TPa": [2.23, 1.69, 2.14], "longitudinal_sound_speed_km_per_s": 6.57, "transverse_sound_speed_km_per_s": 2.97, "mean_sound_speed_km_per_s": 3.34, "debye_temperature_K": 410, "minimum_lattice_thermal_conductivity_W_per_m_K": 1.2}, "measured": ["Measured on InNbO4 (wolframite, P2/c): bulk modulus 179 GPa.", "Measured on InNbO4 (P2/c): bulk modulus 179 GPa (powder, synchrotron X-ray diffraction under pressure)."], "ground_state": {"method": "r²SCAN", "program": "dft", "energy_above_hull_meV_per_atom": 45, "magnetic_order": "none"}, "notes_on_the_results": {"notes": ["The remaining notes are on the crystal's structure and ground state.", "The crystal lies 45 meV per atom above another structure of this formula, a measured one (COD 1524100) in space group P2/c."]}, "run_times": {"this_property": ["r²SCAN relaxation in a fixed cell for the elastic constants, 9 runs (12 atoms, 120 k-points): from 12 s (4 steps) to 21 s (7 steps) on 16 vCPUs (AMD EPYC), summing to 2.4 min."]}}